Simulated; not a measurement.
{"formula": "KBa2LaF8", "space_group": "I-4m2", "property": "spin–orbit splittings at the band edges", "method": {"name": "r²SCAN with spin–orbit coupling", "program": "dft", "known_error": "In our tests on 11 semiconductors with no atom heavier than tellurium, r²SCAN's split-off energies were typically 5% under the measured ones (in Carrier and Wei, arXiv:cond-mat/0403409), while its gaps are usually too narrow, and its spin splittings have had only one test against measurement (Sakano et al., arXiv:1205.3005)."}, "notes": ["The bands, and so the gap, were made self-consistent with spin–orbit coupling, with no atom moved.", "Coordinates of k are in the reciprocal axes of the conventional cell.", "The remaining notes are on the crystal's structure and ground state.", "The gap of a halide in r²SCAN is typically 25 to 35% too narrow, by our tests."], "values": {"r²SCAN_gap_without_the_coupling_eV": 7.41, "r²SCAN_gap_with_the_coupling_eV": 7.36, "valence_top_at": "zone-boundary point k = (0, 0, 1)", "conduction_bottom_at": "near k = (0.46, 0, 0.21)", "valence_spin_splitting_meV": 0, "valence_spin_splitting_coefficient_α_eV_Å": "under 0.05", "conduction_spin_splitting_meV": 10, "conduction_spin_splitting_coefficient_α_eV_Å": "under 0.05"}, "structure": {"cell": {"a": 6.04, "c": 12.164}, "sites": [["K", "2a", 0, 0, 0], ["Ba", "2b", 0, 0, 0.5], ["Ba", "2c", 0, 0.5, 0.25], ["La", "2d", 0, 0.5, 0.75], ["F", "16j", 0.2309, 0.2613, 0.6342]], "relaxed_in": "r²SCAN", "starting_structure": "a calculated one from the Alexandria database"}, "ground_state": {"method": "r²SCAN", "program": "dft", "energy_above_hull_meV_per_atom": 12, "magnetic_order": "none"}, "notes_on_the_results": {"notes": ["Without the coupling, neither edge is a threefold level that lies clear of the other bands, so no split-off energy is given.", "Spins at the valence edge: the band's two branches lie within 1 meV of each other. Near the zone-boundary point k = (0, 0, 1) they have no splitting that is linear in k, or one with a coefficient under 0.05 eV Å. The fit gives about 0.018, which is too small to be resolved here.", "Spins at the conduction edge: the band's two branches lie 10 meV apart. The edge lies 0.157 Å⁻¹ from the zone-boundary point k = (0.5, 0, 0.5), where time reversal makes them meet, and 2.2 meV lower than the band there. Near that point they have no splitting that is linear in k, or one with a coefficient under 0.05 eV Å. The fit gives about 0.035, which is too small to be resolved here."]}, "run_times": {"this_property": ["r²SCAN+SOC single point with band energies (12 atoms, 75 k-points, with a search for the band edges over many further k-points): 23 s on 16 vCPUs (AMD EPYC)."]}}